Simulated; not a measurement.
{"material": "Ni(001) on O-ended PdCoO₂(0001) (delafossite structure)", "family": "metal films on metallic oxides", "design": {"metal": "Ni(001)", "substrate": "PdCoO2(0001):O"}, "interface": "Ni(001) on O-ended PdCoO₂(0001) (delafossite structure)", "metal_structure": "fcc", "model": "A clean film on a clean face, at 0 K. It is strained to a common cell with at least six of its atoms to a layer, and never to a smaller one or a multiple of that, even where the two lattices match, so it usually meets the face at many different sites. The work of adhesion is the work to part them, or twice the metal's surface energy if that is less. The contact angle follows from it by the Young–Dupré equation.", "method": "r²SCAN+rVV10 with PAW at 450 eV, in the DFT code. The learned potential PET-MAD searched for the face's reconstruction and the film's placing, and DFT relaxed the lowest that it found, with the ceramic's lower half held and the film's outer layers rigid. There is no dipole correction. Each material's crystal and surface energy, and an insulator's band edges, were calculated once beforehand, and aren't among this design's timed runs.", "check_against_measurements": {"summary": "No measurement of wetting was found for these crystals, so the values are unchecked. On insulating oxides and halides, the same method's changes were 0.73 J/m² off, against 0.84 for predicting none.", "properties": {}}, "warnings": ["This face's ending names its highest atoms, or an ionic crystal's highest cation, which needn't make up its whole outer plane.", "The pair was screened for reactions by a potential with no spin, which can miss this metal's."], "caution": "Some of these results are doubtful; see the notes after them.", "work_of_adhesion_J_per_m2": 3.93, "work_to_part_J_per_m2": 3.93, "work_to_part_before_sides_relax_J_per_m2": 4.3, "work_to_part_by_PET_MAD_J_per_m2": 3.07, "given_back_as_sides_relax_J_per_m2": {"film": 0.06, "ceramic": 0.31}, "contact_angle_degrees": 70, "metal_surface_energy_J_per_m2": 2.91, "ceramic_surface_energy_mean_of_both_faces_J_per_m2": 2.5, "first_layer_above_highest_ceramic_atom_angstrom": 1.75, "first_layer_to_nearest_ceramic_atom": {"Ni–Pd": {"least_angstrom": 5.71, "mean_angstrom": 5.85, "film_atoms": 8, "film_atoms_near_the_least": 8, "near_means_within_angstrom": 0.35}, "Ni–O": {"least_angstrom": 1.87, "mean_angstrom": 1.95, "film_atoms": 8, "film_atoms_near_the_least": 8, "near_means_within_angstrom": 0.35}, "Ni–Co": {"least_angstrom": 2.83, "mean_angstrom": 3.02, "film_atoms": 8, "film_atoms_near_the_least": 6, "near_means_within_angstrom": 0.35}}, "in_the_top_angstrom_of_a_cell_of_the_bare_face": "1 O and 1 Co", "area_angstrom2": 48.0, "film_principal_strains": [0.0044, -0.0059], "angle_as_laid_between_film_shortest_in_plane_bond_and_face_shortest_repeat_degrees": 0.0, "k_mesh": [5, 3, 1], "crystals": ["PdCoO₂ is indexed in R-3m, with a = 2.814 Å, c = 17.721 Å, as DFT relaxed it. It started from the Materials Project's entry mp-18919, which PET-MAD relaxed first."], "structure_relaxed_by_PET_MAD": {"cell_angstrom": [[0.0, 4.873, 0.0], [-9.848, -2.437, 0.0], [0.0, 0.0, 27.878]], "elements": ["Pd", "Pd", "Pd", "Pd", "Pd", "Pd", "Pd", "O", "O", "O", "O", "O", "O", "O", "Co", "Co", "Co", "Co", "Co", "Co", "Co", "O", "O", "O", "O", "O", "O", "O", "Pd", "Pd", "Pd", "Pd", "Pd", "Pd", "Pd", "O", "O", "O", "O", "O", "O", "O", "Co", "Co", "Co", "Co", "Co", "Co", "Co", "O", "O", "O", "O", "O", "O", "O", "Ni", "Ni", "Ni", "Ni", "Ni", "Ni", "Ni", "Ni", "Ni", "Ni", "Ni", "Ni", "Ni", "Ni", "Ni", "Ni", "Ni", "Ni", "Ni", "Ni", "Ni", "Ni", "Ni", "Ni", "Ni", "Ni", "Ni", "Ni", "Ni", "Ni", "Ni", "Ni"], "positions_angstrom": [[-7.032, 0.816, 5.5], [-4.218, 0.816, 5.5], [-5.625, 3.253, 5.5], [-1.404, 0.816, 5.5], [-2.811, 3.253, 5.5], [-8.438, -1.62, 5.5], [-9.845, 0.816, 5.5], [-7.034, 0.813, 7.548], [-4.22, 0.813, 7.548], [-5.627, 3.249, 7.548], [-1.406, 0.813, 7.548], [-2.813, 3.249, 7.548], [-8.441, -1.624, 7.548], [-9.847, 0.813, 7.548], [-8.441, 0.0, 8.507], [-5.627, 0.0, 8.507], [-7.034, 2.437, 8.507], [-2.813, 0.0, 8.507], [-4.22, 2.437, 8.507], [-9.848, -2.436, 8.507], [-1.406, 2.437, 8.507], [-8.441, 1.624, 9.472], [-5.627, 1.624, 9.472], [-7.034, -0.812, 9.472], [-2.814, 1.624, 9.472], [-4.22, -0.812, 9.472], [0.0, 1.624, 9.472], [-1.407, 4.061, 9.472], [-8.445, 1.626, 11.458], [-5.626, 1.624, 11.461], [-7.038, -0.811, 11.458], [-2.817, 1.626, 11.466], [-4.222, -0.806, 11.466], [-0.008, 1.625, 11.461], [-1.413, 4.067, 11.466], [-8.447, 1.634, 13.446], [-5.622, 1.626, 13.453], [-7.045, -0.805, 13.445], [-2.82, 1.63, 13.466], [-4.224, -0.791, 13.462], [-9.868, -0.81, 13.454], [-1.419, 4.084, 13.462], [-7.044, 0.821, 14.396], [-4.228, 0.828, 14.423], [-5.634, 3.26, 14.396], [-1.416, 0.829, 14.424], [-2.822, 3.263, 14.411], [-8.449, -1.615, 14.397], [-9.859, 0.824, 14.397], [-8.476, 0.006, 15.373], [-5.672, -0.006, 15.414], [-7.013, 2.442, 15.374], [-2.823, -0.016, 15.489], [-4.22, 2.455, 15.381], [-9.822, -2.443, 15.422], [-1.421, 2.456, 15.382], [-1.62, 4.89, 17.176], [-3.979, 4.888, 17.181], [-6.38, 4.88, 17.182], [-8.848, 4.882, 17.187], [-1.53, 7.326, 17.207], [-4.086, 7.324, 17.206], [-6.611, 2.444, 17.186], [-9.072, 2.446, 17.183], [-0.347, 3.659, 18.918], [-2.805, 3.656, 18.92], [-5.265, 3.659, 18.919], [-7.73, 3.663, 18.916], [-0.347, 6.107, 18.917], [-2.806, 6.114, 18.92], [-5.267, 6.106, 18.917], [-7.731, 6.099, 18.916], [-1.575, 4.883, 20.645], [-4.037, 4.883, 20.645], [-6.499, 4.883, 20.645], [-8.961, 4.883, 20.645], [-1.575, 7.32, 20.645], [-4.037, 7.32, 20.645], [-6.499, 2.446, 20.645], [-8.961, 2.446, 20.645], [-0.344, 3.665, 22.378], [-2.806, 3.665, 22.378], [-5.268, 3.665, 22.378], [-7.73, 3.665, 22.378], [-0.344, 6.101, 22.378], [-2.806, 6.101, 22.378], [-5.268, 6.101, 22.378], [-7.73, 6.101, 22.378]]}, "structure_relaxed_by_DFT": {"cell_angstrom": [[0.0, 4.873, 0.0], [-9.848, -2.437, 0.0], [0.0, 0.0, 27.878]], "elements": ["Pd", "Pd", "Pd", "Pd", "Pd", "Pd", "Pd", "O", "O", "O", "O", "O", "O", "O", "Co", "Co", "Co", "Co", "Co", "Co", "Co", "O", "O", "O", "O", "O", "O", "O", "Pd", "Pd", "Pd", "Pd", "Pd", "Pd", "Pd", "O", "O", "O", "O", "O", "O", "O", "Co", "Co", "Co", "Co", "Co", "Co", "Co", "O", "O", "O", "O", "O", "O", "O", "Ni", "Ni", "Ni", "Ni", "Ni", "Ni", "Ni", "Ni", "Ni", "Ni", "Ni", "Ni", "Ni", "Ni", "Ni", "Ni", "Ni", "Ni", "Ni", "Ni", "Ni", "Ni", "Ni", "Ni", "Ni", "Ni", "Ni", "Ni", "Ni", "Ni", "Ni", "Ni"], "positions_angstrom": [[-7.032, 0.816, 5.5], [-4.218, 0.816, 5.5], [-5.625, 3.253, 5.5], [-1.404, 0.816, 5.5], [-2.811, 3.253, 5.5], [-8.438, -1.62, 5.5], [-9.845, 0.816, 5.5], [-7.034, 0.813, 7.548], [-4.22, 0.813, 7.548], [-5.627, 3.249, 7.548], [-1.406, 0.813, 7.548], [-2.813, 3.249, 7.548], [-8.441, -1.624, 7.548], [-9.847, 0.813, 7.548], [-8.441, 0.0, 8.507], [-5.627, 0.0, 8.507], [-7.034, 2.437, 8.507], [-2.813, 0.0, 8.507], [-4.22, 2.437, 8.507], [-9.848, -2.436, 8.507], [-1.406, 2.437, 8.507], [-8.441, 1.624, 9.472], [-5.627, 1.624, 9.472], [-7.034, -0.812, 9.472], [-2.814, 1.624, 9.472], [-4.22, -0.812, 9.472], [0.0, 1.624, 9.472], [-1.407, 4.061, 9.472], [-8.442, 1.631, 11.466], [-5.628, 1.628, 11.462], [-7.041, -0.807, 11.466], [-2.817, 1.629, 11.459], [-4.225, -0.802, 11.462], [-0.006, 1.628, 11.463], [-1.409, 4.072, 11.462], [-8.443, 1.64, 13.466], [-5.63, 1.634, 13.46], [-7.048, -0.799, 13.466], [-2.82, 1.635, 13.453], [-4.229, -0.788, 13.458], [-9.858, -0.803, 13.462], [-1.412, 4.087, 13.459], [-7.039, 0.828, 14.421], [-4.225, 0.836, 14.411], [-5.633, 3.264, 14.412], [-1.416, 0.837, 14.412], [-2.821, 3.265, 14.403], [-8.451, -1.608, 14.423], [-9.856, 0.828, 14.413], [-8.466, 0.012, 15.4], [-5.634, -0.004, 15.441], [-7.022, 2.447, 15.403], [-2.824, -0.014, 15.456], [-4.216, 2.456, 15.376], [-9.858, -2.443, 15.45], [-1.423, 2.458, 15.376], [-1.567, 4.874, 17.109], [-4.012, 4.874, 17.11], [-6.462, 4.875, 17.223], [-8.916, 4.874, 17.239], [-1.55, 7.305, 17.238], [-4.052, 7.306, 17.236], [-6.531, 2.437, 17.237], [-8.978, 2.44, 17.22], [-0.346, 3.657, 18.937], [-2.798, 3.66, 18.922], [-5.249, 3.658, 18.936], [-7.721, 3.656, 18.948], [-0.345, 6.093, 18.94], [-2.798, 6.088, 18.926], [-5.25, 6.091, 18.938], [-7.723, 6.093, 18.949], [-1.568, 4.874, 20.689], [-4.03, 4.874, 20.689], [-6.492, 4.874, 20.689], [-8.954, 4.874, 20.689], [-1.568, 7.311, 20.689], [-4.03, 7.311, 20.689], [-6.492, 2.438, 20.689], [-8.954, 2.438, 20.689], [-0.337, 3.656, 22.422], [-2.799, 3.656, 22.422], [-5.261, 3.656, 22.422], [-7.723, 3.656, 22.422], [-0.337, 6.093, 22.422], [-2.799, 6.093, 22.422], [-5.261, 6.093, 22.422], [-7.723, 6.093, 22.422]]}, "notes_on_the_results": {"known_limit": "There is no Hubbard U, and no spin unless the metal is a magnet, so the oxide's metal ions at the cut face may be poorly described. ", "warnings": ["Some of the ceramic's atoms have moments in the joined cell, so its bare slab was relaxed with spin too, from those moments. That lowered it by 0.37 J/m², with moments that ended at up to 0.52 μB. The work to part allows for this, though only roughly, since the two cells' moments needn't be arranged alike. The ceramic's surface energy doesn't."]}, "run_times": ["search of a film's placings with PET-MAD (88 atoms): 72 s on 16 vCPUs (AMD EPYC).", "r²SCAN+rVV10 relaxation of a slab, 6 runs (32 to 88 atoms): 78 to 1,064 s each on 16 vCPUs (AMD EPYC, Intel Xeon)."]}